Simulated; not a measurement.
{"formula": "SrCaPd2In4", "space_group": "Amm2", "property": "relaxed structure and formation energy", "method": {"name": "r²SCAN", "program": "dft", "known_error": "On alloys and other crystals with few anions or none in our tests, it missed measured formation enthalpies by 0.05 eV per atom and volumes by 1.5% on average. Its competing phases and elements may have used any of our builds. Put on one zero, their energies agreed within 0.13 meV per atom in nine of ten, but about one magnetic run in fifty ended in another state."}, "notes": ["A learned potential took the relaxation's first steps, and DFT finished it. No distortion of lower symmetry was looked for, except any that an order of spins or orbitals brings, so the crystal may be unstable against one.", "The hull is built from a list of measured and predicted phases of these elements, in the same method. Most of those were relaxed by a learned potential and then loosely by DFT, which in a few left the potential's cell as it was.", "In our tests the cohesive energies of 22 transition metals missed by 0.4 eV per atom on average, and a compound carries its elements' errors in proportion.", "The states at the Fermi level are averaged over about 0.1 eV.", "A label such as Pd1 counts that element's sites, in the structure's order.", "Our list of phases has no other structure of this formula, so none was compared."], "structure": {"cell": {"a": 7.868, "b": 4.522, "c": 10.635}, "sites": [["Sr", "2a", 0, 0, 0], ["Ca", "2b", 0.5, 0, 0.1268], ["Pd", "2a", 0, 0, 0.2815], ["Pd", "2b", 0.5, 0, 0.8465], ["In", "4c", 0.2006, 0, 0.7111], ["In", "4c", 0.3078, 0, 0.4138]], "relaxed_in": "r²SCAN", "before_relaxation": {"source": "a calculated one from the Open Quantum Materials Database", "space_group": "Amm2", "cell": {"a": 7.959, "b": 4.538, "c": 10.604}, "sites": [["Sr", "2a", 0, 0, 0], ["Ca", "2b", 0.5, 0, 0.1309], ["Pd", "2a", 0, 0, 0.2835], ["Pd", "2b", 0.5, 0, 0.8482], ["In", "4c", 0.2011, 0, 0.7104], ["In", "4c", 0.3076, 0, 0.4185]]}}, "values": {"formation_energy_eV_per_atom": -0.702, "energy_above_hull_meV_per_atom": 4, "cohesive_energy_eV_per_atom": 3.41, "band_gap_eV": 0.0, "states_at_fermi_level_per_eV_per_atom": 0.36, "unenhanced_sommerfeld_coefficient_mJ_per_K2_per_mol_of_atoms": 0.85, "density_g_per_cm3": 7.02, "volume_Å3_per_atom": 23.65, "magnetic_order": "none", "dimensions_of_bonding": 3, "is_polar": true, "nearest_neighbours_Å": {"Pd–In": 2.76, "Ca–Pd": 2.98, "Sr–Pd": 2.99}, "neighbours": {"Sr": "3 Pd (1 at 2.99 and 2 at 3.24 Å) and 10 In (4 at 3.44, 2 at 3.45 and 4 at 3.56 Å)", "Ca": "3 Pd (1 at 2.98 and 2 at 3.25 Å) and 10 In (4 at 3.39, 2 at 3.41 and 4 at 3.54 Å)", "Pd1": "6 In (2 at 2.80 and 4 at 2.86 Å) and 3 Sr (1 at 2.99 and 2 at 3.24 Å)", "Pd2": "6 In (2 at 2.76 and 4 at 2.81 Å) and 3 Ca (1 at 2.98 and 2 at 3.25 Å)", "In1": "3 Pd (1 at 2.76 and 2 at 2.86 Å), 4 In (1 at 3.16, 2 at 3.24 and 1 at 3.27 Å), 2 Ca at 3.39 Å and 3 Sr (1 at 3.45 and 2 at 3.56 Å)", "In2": "3 Pd (1 at 2.80 and 2 at 2.81 Å), 4 In (1 at 3.02, 2 at 3.24 and 1 at 3.27 Å), 3 Ca (1 at 3.41 and 2 at 3.54 Å) and 2 Sr at 3.44 Å"}, "lowest_mixture_of_other_formulas": [{"formula": "CaPdIn2", "space_group": "Cmcm", "share_of_atoms": 0.5, "formation_energy_eV_per_atom": -0.715, "structure_is_from": "the Materials Project"}, {"formula": "SrPdIn2", "space_group": "Cmcm", "share_of_atoms": 0.5, "formation_energy_eV_per_atom": -0.697, "structure_is_from": "the Materials Project"}], "energy_above_that_mixture_meV_per_atom": 4}, "notes_on_the_results": {"notes": ["The formation energy is relative to fcc Sr (ferromagnetic in r²SCAN, unlike the real metal; the moments lower that metal by about 8 meV per Sr atom), fcc Ca, fcc Pd (ferromagnetic in r²SCAN, unlike the real metal; the moments lower that metal by about 10 meV per Pd atom) and tetragonal In.", "No moments survive from a start with parallel spins."]}, "run_times": {"relaxation_and_ground_state": ["The learned potential PET-MAD, first guess at the structure, which DFT may not use (8 atoms): 13 s on 4 vCPUs (AMD EPYC).", "r²SCAN single point, 4 runs (8 atoms): from 12 s (192 k-points, light settings) to 34 s (540 k-points) on 4 vCPUs (AMD EPYC), summing to 86 s.", "r²SCAN relaxation, 2 runs (8 atoms): 14 s (240 k-points, 5 steps) and 23 s (540 k-points, 4 steps) on 16 vCPUs (AMD EPYC).", "r²SCAN single point with band energies (8 atoms, 240 k-points, bands at 244 k-points): 26 s on 16 vCPUs (AMD EPYC).", "Together these used 23 vCPU-minutes."]}}